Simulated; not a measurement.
{"formula": "HfTiGe", "space_group": "I4/mmm", "property": "orbital make-up of the electronic states", "method": {"name": "r²SCAN, with Löwdin's projections of the states", "program": "our DFT code", "known_error": "In our tests on 61 crystals, our DFT code and VASP agreed within 0.05 eV on a centre and 1 point on a share nine times in ten, but another choice of orbitals often changes a share by 10 to 60% of itself, and typically moves a centre by 0.1 eV, or by 0.3 for an early metal's d and 0.7 for a metal's p."}, "notes": ["Our DFT code projects the states on free atoms' orbitals, made orthogonal by Löwdin's method, and our own script averages over energy, so counts and shares are approximate.", "A shell's centre is the mean energy of the middle 80% of its filled states, over all its element's atoms, and its marks are the means around their 10% and 90% points. Its count includes its share of the bonds, so a formally empty shell has one too.", "Energies are from the Fermi level, and states are counted down to −17 eV. A shell may have gaps between its marks, so its centre is a mean and needn't be a level. Weight in a distant band can pull a mark far out, and the centre too.", "Densities of states are of both spins, and are converged to about 5%, except beside narrow peaks and in dips. Those at the Fermi level are averaged over about 0.1 eV, so beside a steep edge they take in its tail.", "The rest of the states lies in shells that aren't named, such as most elements' outer s, or in no orbital, as between the atoms. Most metals' empty p shells aren't projected on, so their neighbours' counts and shares take in part of that weight.", "These states are calculated without spin–orbit coupling, which would split Hf 5d.", "The remaining notes are on the crystal's structure and ground state.", "r²SCAN can give a metal moments that are too large, or that the real one lacks, and can choose the wrong order."], "values": {"filled_shells": {"Hf 5d": {"electrons_per_atom": 3.1, "centre_eV": -1.98, "lower_mark_eV": -6.3, "upper_mark_eV": -0.4}, "Ti 3d": {"electrons_per_atom": 2.9, "centre_eV": -1.57, "lower_mark_eV": -4.1, "upper_mark_eV": -0.4}, "Ge 4s": {"electrons_per_atom": 1.3, "centre_eV": -9.2, "lower_mark_eV": -10.1, "upper_mark_eV": -6.8}, "Ge 4p": {"electrons_per_atom": 3.2, "centre_eV": -3.05, "lower_mark_eV": -4.9, "upper_mark_eV": -1.6}}, "states_at_the_fermi_level_per_eV_per_atom": 0.52, "mean_states_per_eV_per_atom_in_ranges_from_the_fermi_level": {"−1.5 to 0 eV": 0.77, "−0.3 to 0 eV": 0.5, "0 to 0.3 eV": 0.51, "0 to 1.5 eV": 0.53}, "shares_at_the_fermi_level_percent": {"Ti 3d": 49, "Hf 5d": 39, "Ge 4p": 6, "the rest": 5}, "states_at_the_fermi_level_per_eV_per_atom_of_its_element": {"Hf 5d": 0.61, "Ti 3d": 0.76, "Ge 4s": 0.007, "Ge 4p": 0.1}}, "structure": {"cell": {"a": 3.805, "c": 14.711}, "sites": [["Hf", "4e", 0, 0, 0.1787], ["Ti", "4c", 0, 0.5, 0], ["Ge", "4e", 0, 0, 0.3679]], "relaxed_in": "r²SCAN", "starting_structure": "a calculated one from the Alexandria database"}, "ground_state": {"method": "r²SCAN", "program": "our DFT code", "energy_above_hull_meV_per_atom": 7, "magnetic_order": "antiferromagnetic"}, "notes_on_the_results": {"notes": ["Within 1.5 eV of the Fermi level the density of states, per eV and atom and averaged over about 0.1 eV, is highest (1.23) at −0.75 eV. It stays above half of that from −1.08 to −0.28 eV. Within 1.5 eV of the Fermi level it is lowest (0.42) at +0.45 eV.", "The remaining notes are on the crystal's structure and ground state.", "The crystal lies 7 meV per atom above another structure of this formula, one from OQMD in space group P-62m."]}, "run_times": {"this_property": ["Our DFT code, r²SCAN single point with density of states (12 atoms, 243 k-points, 1,445-point k-mesh for the density of states, spin-polarised): 34 s on 16 vCPUs (AMD EPYC)."]}}